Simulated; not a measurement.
{"formula": "CeO2", "space_group": "Fm-3m", "property": "the electronic and static permittivities, Born charges and optical vibrations at Γ", "method": {"name": "the dielectric response, starting from the crystal as relaxed in RPBE", "program": "our DFT code", "run_in": "RPBE", "as_run": ["Our DFT code calculated the response to a field and the vibrations at Γ by perturbation theory in RPBE, for the relaxed crystal."], "by_quantity": ["birefringence: RPBE, of the electrons alone, at long wavelengths; in size", "refractive index: RPBE, of the electrons alone, at long wavelengths"], "in_general": "Perturbation theory gives the electronic permittivity and, except in most magnets, the Born charges. Where it can't take the ground state's functional, another stands in. Harmonic vibrations give the ions' part. Against measurements, r²SCAN's electronic permittivity was typically 5% off (HSE06's 2%), at worst 31% high or 66% low, and the top frequency 3%. Across 120 crystals, r²SCAN's static permittivity was typically 4% off below 20, and 21% above. Our DFT code gives the electrons' response and force constants. A repeat uses VASP. Our own scripts take slopes where runs give only forces or Berry phases, impose symmetry and sum rules, find the modes, and apply Gonze and Lee's formulas."}, "notes": ["Our DFT code calculated the response to a field and the vibrations at Γ by perturbation theory in RPBE, for the relaxed crystal."], "values": {"electronic_permittivity": 7.97, "static_permittivity": 35.1, "refractive_index": 2.822, "birefringence": 0, "lowest_optical_vibration_at_Γ_in_cm⁻¹": 235, "highest_vibration_at_Γ_without_the_longitudinal_shift_in_cm⁻¹": 404, "highest_vibration_at_Γ_with_the_longitudinal_shift_in_cm⁻¹": 494}, "structure": {"cell": {"a": 5.506}, "sites": [["Ce", "4a", 0, 0, 0], ["O", "8c", 0.25, 0.25, 0.25]], "relaxed_in": "RPBE", "starting_structure": "a measured one from the Crystallography Open Database"}, "notes_on_the_results": {"notes": ["Electronic permittivity ε∞, with the ions held: 7.97. Well below the gap and above the vibrations, the mean gives a refractive index of 2.822.", "Born charges in e, as means over directions: Ce +5.76, O −2.88.", "Static permittivity, with the ions free and the cell held: 35.1. The ions' part comes from the vibration at 235 cm⁻¹, whose kinetic energy is 81% O and 19% Ce.", "Optical vibrations at Γ, without the longitudinal shift, in cm⁻¹: 235* (×3), 404 (×3). Those marked * are infrared-active. The lowest one's kinetic energy is 81% O and 19% Ce, and the highest one's 100% O. With the field that a long polar wave brings, the highest frequency in any direction is 494 cm⁻¹, and that vibration's kinetic energy is 81% O and 19% Ce."]}, "run_times": {"this_calculation": ["Our DFT code, RPBE DFPT Γ-point phonons, permittivity and Born charges with their ground state (3 atoms, 7×7×7 k-mesh, 8×8×8 k-mesh for the field's response in a reduced basis): 41 s on 4 vCPUs (Intel Xeon)."]}}